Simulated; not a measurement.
{"material": "A free film of tetragonal (P4₂/nmc) Hf0.5Zr0.5O2 with (101) faces, 6 layers of cations thick, at its crystal's own lattice, with 2 × (H2O taken up) on each face of the cell, doped with 1 × (2 Gd for Hf and 1 O vacancy) in the cell", "series": ["A free film of tetragonal (P4₂/nmc) Hf0.5Zr0.5O2 with (101) faces, 6 layers of cations thick, at its crystal's own lattice, with both faces ended alike, doped with 1 × (2 Gd for Hf and 1 O vacancy) in the cell. What changes is the ending.", "A free film of a compound in the phase tetragonal (P4₂/nmc) with (101) faces, 6 layers of cations thick, at its crystal's own lattice, with 2 × (H2O taken up) on each face of the cell, doped with 1 × (2 Gd for the host's cation and 1 O vacancy) in the cell. What changes is the compound.", "A free film of Hf0.5Zr0.5O2, 6 layers of cations thick, with 4 in each, at its crystal's own lattice, with 2 × (H2O taken up) on each face of the cell, doped with 1 × (2 Gd for Hf and 1 O vacancy) in the cell. What changes is the phase and its face.", "A free film of tetragonal (P4₂/nmc) Hf0.5Zr0.5O2 with (101) faces, 6 layers of cations thick, at its crystal's own lattice, with 2 × (H2O taken up) on each face of the cell, doped with 1 × (a dopant's neutral group) in the cell. What changes is the dopant."], "method": "Plane-wave PAW DFT in VASP 6.6.1, with static nuclei and a 600 eV cutoff, on a neutral periodic film of Zr12Hf10Gd2O51H8 with 14 Å of vacuum and a dipole correction. It was cut from the crystal's r²SCAN+rVV10 structure (indexed on a cell of 3.580, 3.580 and 5.181 Å at 90.0°, 90.0° and 90.0°), with a face of 7.159 × 7.243 Å at 60.4°. Hf and Zr fill alternate planes, which cross the film. The 4f shell of Gd is held in the core. Energies are on a 1×2 k-mesh that is shifted off Γ. Levels are on a 2×2 one with Γ, which can miss a band's edge, and so are HSE06's energies, as differences from r²SCAN+rVV10's. One-shot HSE06 is HSE06's energy and levels on r²SCAN+rVV10's orbitals, without self-consistency. There is no vibrational energy, substrate or electrode. The cell has 24 cation sites, 4 in each layer, so the dopants aren't dilute. At each depth the learned potential PET-MAD, with an electrostatic term of ours, searched their sites and surroundings, from the undoped film's r²SCAN+rVV10 structure. The dopants stay in the named layers of cations, or for an anion beside them, and anything that only balances their charge may lie about a layer further. The middle is only 2 layers under a face's, so it isn't the bulk. It is both central layers, which dopants may share, so the sign of the vacuum's step there can depend on which the search took. The faces' water and hydroxyls start as in the undoped film. Their protons may move, and their O may be replaced or taken, but they weren't otherwise searched again. A vacancy is the undoped film's site that ends empty, so one at an adsorbed water's or hydroxyl's place means that this has filled the vacancy in the lattice. A dopant may also take a Zr's place, and that Zr then takes a nearby Hf's in its layer. r²SCAN+rVV10 relaxed the lowest few, with every atom free and steps from PET-MAD, and the other functionals' values are single points on the lowest that keeps the phase, or failing that the lowest. For the solution energy the undoped film takes up 2 cations of bixbyite Gd2O3 and gives off 2 cations of monoclinic HfO2. By our own mark, a doped film keeps its phase if the bonds of the half of its cations that lie furthest from the dopants are, as vectors, within 0.16 Å of the undoped film's on average.", "known_errors": ["r²SCAN+rVV10's segregation energies, against 4 estimated from annealed surfaces (Y in ZrO2 and Al2O3, Ca in MgO and Mg in Al2O3): 143% off on average (our mark is 50%), and 3 are too large in size; 4 of 4 have the right sign. This missed our marks. Their trends across dopants, and the solution energies, are unchecked.", "The crystals' ionisation energies in HSE06, one-shot or self-consistent, against 9 from photoemission on oxides and GaN: 7% off on average (our mark is 10%), and 3 are too large in size; the changes between them are 71% off (mark 50%), and 24 of 27 go the right way. This missed our marks.", "A search with twice the effort, from another seed, found a lower form, by over 0.05 eV a cell, in 3 of 35 of the dopants' depths that keep their phase. The largest gain was 1.05 eV a cell, or 70% of their mean solution energy.", "With hydrogen on the faces, the levels depend on which of several nearly tied arrangements is lowest. In 33 of our first 94 watered films with several forms, those within 0.1 eV of each other differed by over 0.5 eV in the vacuum's step, and by up to 1.9 eV, or 30% of an ionisation energy.", "In PBEsol, Quantum ESPRESSO's energies for each area differ from VASP's by 1.1% on average, in 82 of our bare films.", "On average over the 306 of our bare Hf0.5Zr0.5O2 films that had both, one-shot HSE06 differs from self-consistent HSE06 by 0.2% in the energy for each area, +0.05 eV (+0.6%) in the ionisation energy and +0.13 eV (+2.4%) in the gap.", "A dopant's own empty level may be further off. One-shot gaps are wider than self-consistent ones by 10% in TiO2, 32% in CeO2, and within 5% of them in our other compounds that had both.", "A doped film often has several nearly tied forms, and which is lowest can change the vacuum's step by 1 eV, or as much as its whole size."], "doubts": ["Some of these results are doubtful; see the notes after them."], "thickness_at_the_crystal's_density_nm": 1.77, "segregation_energy_eV_per_Gd": {"about": "The film's energy with the dopants there, over that with them in its middle.", "in the top layer": {"r²SCAN+rVV10": -0.45, "r²SCAN": -0.405, "PBEsol": -0.28, "LDA": -0.251, "one-shot HSE06": -0.322, "methods_agree_on_the_sign": "yes"}, "in the second layer": {"r²SCAN+rVV10": -0.152, "r²SCAN": -0.147, "PBEsol": -0.089, "LDA": -0.026, "one-shot HSE06": -0.083, "methods_agree_on_the_sign": "too close to tell"}}, "about_the_edges": "Against the vacuum beside each face. The film's own edges are its last filled and first empty levels, wherever in the film they lie.", "the_undoped_film's_own_edges_eV": {"r²SCAN+rVV10": {"top": {"ionisation_energy": 6.91, "electron_affinity": 2.35}, "bottom": {"ionisation_energy": 6.61, "electron_affinity": 2.05}, "gap": 4.56}, "one-shot HSE06": {"top": {"ionisation_energy": 7.68, "electron_affinity": 1.84}, "bottom": {"ionisation_energy": 7.38, "electron_affinity": 1.54}, "gap": 5.84}}, "about_the_sites": "Coordinations are Hoppe's effective ones, with their weighted bond lengths, and charges are Bader's. A vacancy's place is the undoped film's O site that is left over when the others are paired with the doped film's anions. Those often move so that two or more sites share the vacancy, and another of them, a few Å away, could then as well have been given.", "with_the_dopants": {"in the top layer": {"search": "PET-MAD relaxed 1410 starts, of which 103 left the phase, and r²SCAN+rVV10 relaxed 3. Of PET-MAD's starts, 9 came from the forms that like dopants or hosts take. The others ended +0.00 and +0.04 eV from this one.", "r²SCAN+rVV10_change_in_the_bonds_far_from_them_A": 0.01, "that_change_in_each_layer_from_the_top_A": [0.45, 0.19, 0.07, 0.02, 0.0, 0.0], "solution_energy_eV_per_Gd": {"r²SCAN+rVV10": -0.761, "r²SCAN": -0.71, "PBEsol": -0.634, "LDA": -0.693, "one-shot HSE06": -0.671, "methods_agree_on_the_sign": "yes"}, "change_from_the_undoped_film_in_the_top's_vacuum_over_the_bottom's_eV": {"r²SCAN+rVV10": -1.66, "r²SCAN": -1.66, "PBEsol": -1.54, "LDA": -1.55}, "the_film's_own_edges_eV": {"r²SCAN+rVV10": {"top": {"ionisation_energy": 5.55, "electron_affinity": 0.94}, "bottom": {"ionisation_energy": 6.9, "electron_affinity": 2.29}, "gap": 4.61}, "one-shot HSE06": {"top": {"ionisation_energy": 6.35, "electron_affinity": 0.84}, "bottom": {"ionisation_energy": 7.71, "electron_affinity": 2.2}, "gap": 5.51}}, "r²SCAN+rVV10_sites": [{"what": "Gd", "depth_under_the_top_layer_A": 0.05, "coordination": 6.8, "bond_A": 2.323, "bader_charge_e": 2.13}, {"what": "Gd", "depth_under_the_top_layer_A": 0.01, "distances_to_those_before_A": [3.57], "coordination": 6.8, "bond_A": 2.317, "bader_charge_e": 2.13}, {"what": "O vacancy", "depth_under_the_top_layer_A": -1.88, "distances_to_those_before_A": [2.0, 3.7]}]}, "in the second layer": {"search": "PET-MAD relaxed 1410 starts, of which 115 left the phase, and r²SCAN+rVV10 relaxed 5. Of PET-MAD's starts, 8 came from the forms that like dopants or hosts take. The others ended +0.08, +0.18, +0.18 and +0.19 eV from this one.", "r²SCAN+rVV10_change_in_the_bonds_far_from_them_A": 0.03, "that_change_in_each_layer_from_the_top_A": [0.7, 0.35, 0.13, 0.04, 0.02, 0.03], "solution_energy_eV_per_Gd": {"r²SCAN+rVV10": -0.463, "r²SCAN": -0.452, "PBEsol": -0.443, "LDA": -0.468, "one-shot HSE06": -0.432, "methods_agree_on_the_sign": "yes"}, "change_from_the_undoped_film_in_the_top's_vacuum_over_the_bottom's_eV": {"r²SCAN+rVV10": -1.75, "r²SCAN": -1.75, "PBEsol": -1.56, "LDA": -1.54}, "the_film's_own_edges_eV": {"r²SCAN+rVV10": {"top": {"ionisation_energy": 5.46, "electron_affinity": 1.36}, "bottom": {"ionisation_energy": 6.91, "electron_affinity": 2.8}, "gap": 4.1}, "one-shot HSE06": {"top": {"ionisation_energy": 6.27, "electron_affinity": 1.02}, "bottom": {"ionisation_energy": 7.71, "electron_affinity": 2.46}, "gap": 5.25}}, "r²SCAN+rVV10_sites": [{"what": "Gd", "depth_under_the_top_layer_A": 3.04, "coordination": 7.6, "bond_A": 2.353, "bader_charge_e": 2.13}, {"what": "Gd", "depth_under_the_top_layer_A": 3.0, "distances_to_those_before_A": [3.61], "coordination": 7.3, "bond_A": 2.344, "bader_charge_e": 2.13}, {"what": "O vacancy", "depth_under_the_top_layer_A": -0.44, "distances_to_those_before_A": [4.03, 4.2]}]}, "in the middle": {"search": "PET-MAD relaxed 897 starts, of which 277 left the phase, and r²SCAN+rVV10 relaxed 3. Of PET-MAD's starts, 13 came from the forms that like dopants or hosts take. The others ended +0.00 and +0.03 eV from this one.", "r²SCAN+rVV10_change_in_the_bonds_far_from_them_A": 0.11, "that_change_in_each_layer_from_the_top_A": [0.13, 0.26, 0.45, 0.44, 0.11, 0.08], "solution_energy_eV_per_Gd": {"r²SCAN+rVV10": -0.311, "r²SCAN": -0.305, "PBEsol": -0.354, "LDA": -0.442, "one-shot HSE06": -0.349, "methods_agree_on_the_sign": "yes"}, "change_from_the_undoped_film_in_the_top's_vacuum_over_the_bottom's_eV": {"r²SCAN+rVV10": 0.27, "r²SCAN": 0.27, "PBEsol": 0.24, "LDA": 0.25}, "the_film's_own_edges_eV": {"r²SCAN+rVV10": {"top": {"ionisation_energy": 6.89, "electron_affinity": 2.73}, "bottom": {"ionisation_energy": 6.32, "electron_affinity": 2.16}, "gap": 4.16}, "one-shot HSE06": {"top": {"ionisation_energy": 7.67, "electron_affinity": 2.25}, "bottom": {"ionisation_energy": 7.1, "electron_affinity": 1.68}, "gap": 5.42}}, "r²SCAN+rVV10_sites": [{"what": "Gd", "depth_under_the_top_layer_A": 6.01, "coordination": 7.5, "bond_A": 2.338, "bader_charge_e": 2.13}, {"what": "Gd", "depth_under_the_top_layer_A": 5.97, "distances_to_those_before_A": [3.56], "coordination": 7.3, "bond_A": 2.343, "bader_charge_e": 2.13}, {"what": "O vacancy", "depth_under_the_top_layer_A": 8.02, "distances_to_those_before_A": [4.05, 3.98]}]}}, "r²SCAN+rVV10_structure_with_the_dopants_in_the_top_layer": {"cell_A": [[7.159, 0.0, 0.0], [3.58, 6.297, 0.0], [0.0, 0.0, 34.3]], "fractional_positions": {"H": "0.0785 0.0645 0.7964; 0.6622 0.2463 0.7728; 0.1068 0.3442 0.7713; 0.0777 0.7939 0.7671; 0.0038 0.0157 0.2221; 0.5035 0.0156 0.2221; 0.5751 0.3734 0.2036; 0.0750 0.3730 0.2036", "O": "0.9750 0.0552 0.7800; 0.6081 0.2789 0.7464; 0.1381 0.6894 0.7459; 0.1136 0.3074 0.7442; 0.6580 0.7471 0.7349; 0.2509 0.9560 0.6970; 0.8245 0.9491 0.6937; 0.8248 0.3880 0.6891; 0.2862 0.4283 0.6852; 0.9168 0.6309 0.6497; 0.4673 0.6251 0.6480; 0.4813 0.0581 0.6453; 0.9734 0.0830 0.6353; 0.6058 0.2885 0.6072; 0.1237 0.2995 0.6064; 0.1438 0.7225 0.6002; 0.6474 0.7337 0.5966; 0.2751 0.9539 0.5641; 0.7928 0.9554 0.5631; 0.8173 0.3852 0.5582; 0.3135 0.3996 0.5531; 0.9484 0.6180 0.5213; 0.4551 0.6208 0.5209; 0.4847 0.0502 0.5131; 0.9878 0.0516 0.5120; 0.1238 0.2805 0.4780; 0.6195 0.2798 0.4780; 0.1549 0.7122 0.4703; 0.6535 0.7170 0.4685; 0.2885 0.9438 0.4353; 0.7904 0.9447 0.4352; 0.8264 0.3702 0.4265; 0.3265 0.3707 0.4263; 0.4598 0.6040 0.3919; 0.9596 0.6038 0.3919; 0.4950 0.0327 0.3830; 0.9948 0.0338 0.3824; 0.6294 0.2639 0.3496; 0.1299 0.2639 0.3495; 0.6686 0.6860 0.3401; 0.1687 0.6861 0.3400; 0.7992 0.9244 0.3045; 0.2997 0.9244 0.3045; 0.8387 0.3459 0.2937; 0.3387 0.3461 0.2936; 0.9707 0.5819 0.2616; 0.4707 0.5820 0.2616; 0.0189 0.9855 0.2498; 0.5191 0.9856 0.2497; 0.1453 0.2333 0.2148; 0.6455 0.2336 0.2148", "Zr": "0.9564 0.1102 0.7191; 0.9468 0.6096 0.7087; 0.2979 0.9270 0.6237; 0.7984 0.9325 0.6232; 0.1340 0.2557 0.5385; 0.6335 0.2554 0.5380; 0.4718 0.5788 0.4518; 0.9730 0.5778 0.4517; 0.8106 0.9016 0.3646; 0.3109 0.9014 0.3645; 0.1523 0.2188 0.2732; 0.6524 0.2187 0.2731", "Gd": "0.4591 0.6033 0.7126; 0.4678 0.0912 0.7116", "Hf": "0.2985 0.4303 0.6258; 0.7977 0.4270 0.6237; 0.1347 0.7522 0.5386; 0.6344 0.7545 0.5380; 0.4741 0.0745 0.4528; 0.9743 0.0748 0.4528; 0.8167 0.3897 0.3672; 0.3165 0.3901 0.3671; 0.6622 0.6990 0.2820; 0.1622 0.6989 0.2819"}}, "notes_on_the_results": {"doubts": ["With the host's own atoms put back, the film with the dopants in the second layer relaxes in PET-MAD to 0.59 eV over the undoped film, so its values probably include a lasting rearrangement of the host or its protons.", "With the dopants in the second layer, the O vacancy has ended at or partly at the top face, so the values there include its own segregation."]}, "run_times": ["a crystal's r²SCAN+rVV10 relaxation in VASP, with steps from PET-MAD, 2 runs (12 atoms): 246 to 473 s each on 16 vCPUs (AMD EPYC).", "a search of the faces with the learned potential PET-MAD, 4 runs (72 to 84 atoms): 333 to 1,520 s each on 16 vCPUs (AMD EPYC).", "a film's r²SCAN+rVV10 relaxation in VASP, with steps from PET-MAD, 24 runs (72 to 84 atoms): 540 to 3,375 s each on 16 vCPUs (AMD EPYC, Intel Xeon).", "a search of the dopants' sites with the learned potential PET-MAD, 16 runs (83 atoms): 439 to 1,149 s each on 32 vCPUs (AMD EPYC, Intel Xeon).", "a search of the dopants' sites with the learned potential PET-MAD, 7 runs (83 atoms): 50 to 174 s each on 8 vCPUs (AMD EPYC, Intel Xeon).", "a film's single points in VASP, in r²SCAN+rVV10, r²SCAN, PBEsol and the LDA, with Bader's charges by critic2, 4 runs (83 to 84 atoms): 1,644 to 1,823 s each on 16 vCPUs (AMD EPYC, Intel Xeon).", "a film's one-shot HSE06 single point in VASP, after one in r²SCAN+rVV10, 4 runs (83 to 84 atoms): 1,318 to 1,747 s each on 32 vCPUs (AMD EPYC, Intel Xeon).", "a crystal's single points in VASP, in r²SCAN+rVV10, r²SCAN, PBEsol and the LDA, with Bader's charges by critic2 (12 atoms): 261 s on 8 vCPUs (AMD EPYC).", "a crystal's one-shot HSE06 single point in VASP, after one in r²SCAN+rVV10, 2 runs (12 atoms): 135 to 313 s each on 8 vCPUs (AMD EPYC).", "a crystal's r²SCAN+rVV10 relaxation in VASP, with steps from PET-MAD (40 atoms): 1,020 s on 32 vCPUs (Intel Xeon).", "a crystal's single points in VASP, in r²SCAN+rVV10, r²SCAN, PBEsol and the LDA, with Bader's charges by critic2 (40 atoms): 700 s on 32 vCPUs (AMD EPYC).", "a crystal's one-shot HSE06 single point in VASP, after one in r²SCAN+rVV10 (40 atoms): 790 s on 16 vCPUs (AMD EPYC).", "a crystal's single points in VASP, in r²SCAN+rVV10, r²SCAN, PBEsol and the LDA, with Bader's charges by critic2 (12 atoms): 176 s on 16 vCPUs (AMD EPYC)."]}